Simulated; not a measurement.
{"formula": "Li3Al(BO3)2", "space_group": "P-1", "property": "large polarons", "method": {"name": "r²SCAN, by Fröhlich's model and Feynman's solution of it, from the band masses, the Born charges and the vibrations at Γ", "program": "dft", "known_error": "In our tests on six simple semiconductors and halides, the electrons' coupling lay within 20% of the value that follows from measurements in five (listed by Devreese, arXiv:cond-mat/0004497) and was half of it in CuCl (whose measured phonon we took from memory), and holes, edges of d or f bands and compounds of Pb, Bi or Po weren't tested."}, "notes": ["Masses are in electron masses, at the polar phonons' energy from each band edge, and α is the Fröhlich coupling. The model leaves out short-range forces, which can trap a carrier whatever its α.", "Here k is in the reciprocal vectors of the cell that is given.", "The remaining notes are on the crystal's structure and ground state.", "The gap in r²SCAN is typically 20 to 30% too narrow, by our tests."], "caution": "Some of these results are doubtful; see the notes after them.", "values": {"electron_frohlich_coupling": 2.3, "electron_polaron_binding_meV": 206, "electron_polaron_mass_m_e": 0.98, "hole_frohlich_coupling": 9.11, "hole_polaron_binding_meV": null, "hole_polaron_mass_m_e": null, "mean_longitudinal_polar_phonon_meV": 86}, "structure": {"cell": {"a": 4.871, "b": 6.159, "c": 7.879, "alpha": 74.61, "beta": 89.29, "gamma": 89.49}, "sites": [["Li", "2i", 0.1682, 0.2626, 0.3892], ["Li", "2i", 0.1765, 0.9687, 0.7385], ["Li", "2i", 0.3192, 0.1037, 0.0716], ["Al", "2i", 0.3508, 0.4471, 0.7278], ["B", "2i", 0.1642, 0.6732, 0.0901], ["B", "2i", 0.3414, 0.8215, 0.4301], ["O", "2i", 0.1208, 0.3377, 0.8978], ["O", "2i", 0.2085, 0.9904, 0.3192], ["O", "2i", 0.2266, 0.7059, 0.592], ["O", "2i", 0.2924, 0.8366, 0.9681], ["O", "2i", 0.3103, 0.5139, 0.2167], ["O", "2i", 0.3882, 0.2419, 0.6045]], "relaxed_in": "r²SCAN", "starting_structure": "a measured one from the Crystallography Open Database"}, "ground_state": {"method": "r²SCAN", "program": "dft", "energy_above_hull_meV_per_atom": 16, "magnetic_order": "none"}, "notes_on_the_results": {"notes": ["ε∞ is 2.53 and ε₀ is 5.97, and 1/ε∞ − 1/ε₀, as a mean over directions, is 0.226. The longitudinal polar modes that screen most lie between 37 and 180 meV. One mean stands for them only roughly.", "Electrons, at Γ: the conductivity mass is 0.61, and α uses ⟨√m⟩² = 0.62. Summed over the polar modes, α is 2.30, and with a mean phonon of 87 meV the length √(ħ/2mω) is 8.4 Å. The polaron is bound by 206 meV, and its mass is 0.98.", "Holes, at the zone-boundary point k = (0.5, 0.5, 0): the conductivity mass is 7.3, and α uses ⟨√m⟩² = 9.2. Summed over the polar modes, α is 9.11, and with a mean phonon of 85 meV the length √(ħ/2mω) is 2.2 Å. The polaron is bound by 989 meV, and its mass is 1500. With the band's anisotropy, the coupling is taken to add to the polaron's mass as α = 11.24 would in a round band. By direction and band, the masses run from about 3.5 to 31 or more, so one mass stands for them only roughly. The polaron's binding and mass count as no value, since so strongly coupled a carrier may well trap itself and hop, which a large polaron's model doesn't describe.", "The remaining notes are on the crystal's structure and ground state.", "Learned potentials relaxed some other structures of this formula and put them higher, and DFT didn't calculate them, so one may still be lower."]}, "run_times": {"this_property": ["r²SCAN DFPT Γ-point phonons, permittivity and Born charges with their ground state (24 atoms, 48 k-points, further k-points of its own for the field's response): 36 s on 16 vCPUs (AMD EPYC).", "r²SCAN single point with band energies, 2 runs (24 atoms, 48 k-points, bands at 189 k-points): 10 to 12 s each on 16 vCPUs (AMD EPYC).", "Together these used 15 vCPU-minutes."]}}